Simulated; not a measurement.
{"formula": "RbIr2F11", "space_group": "Ibam", "property": "electric field gradients and quadrupole couplings", "method": {"name": "r²SCAN", "program": "dft", "known_error": "These runs use the DFT code's usual PAW data, as the ground state did."}, "notes": ["The gradients are for atoms at rest. Vzz is the tensor's principal value of largest size. A coupling is the size of eQVzz/h, for the isotope's tabulated quadrupole moment Q (Stone, IAEA, INDC(NDS)-0833, 2021). A site's number counts its element's sites in the structure's order.", "Spin–orbit coupling is left out, which can move the gradients at and beside Ir. In our tests it moved some heavy elements' by next to nothing, and Bi's in Bi₂Se₃ by over half.", "The gradients are those of the magnetic state, whose order, uneven filling of the orbitals or slight distortion can give a site a gradient or an asymmetry that the structure's symmetry forbids. Where it makes a site's atoms differ, the largest is given. An NQR line leaves out the hyperfine field of that order, which would split it.", "The gradient at Ir depends on how its open d shell is filled, which spin–orbit coupling, left out here, can change. In our tests on four salts of Fe with nearly degenerate d orbitals, the splittings were mostly 1.6 to 3 times too large.", "The remaining notes are on the crystal's structure and ground state.", "The ground state's two gaps alone don't show whether spin–orbit coupling has inverted the bands.", "With spin–orbit coupling a gap in r²SCAN is usually too narrow, unless the bands are inverted, so it needn't be nearer the real one than the gap without.", "The magnetic orders were compared without spin–orbit coupling, which is strong on Ir, and can change which is lowest.", "r²SCAN can choose the wrong magnetic order, or give one to a crystal that really has none."], "caution": "Some of these results are doubtful; see the notes after them.", "values": {"sites": {"Rb": {"Vzz_1e21_V_per_m2": 1.56, "asymmetry": 0.95, "isotope": "87Rb", "quadrupole_coupling_size_MHz": 5.03, "highest_NQR_line_MHz": 2.87}, "Ir": {"Vzz_1e21_V_per_m2": 2.1, "asymmetry": 0.22, "Vzz_axis": "towards a neighbouring F", "isotope": "191Ir", "quadrupole_coupling_size_MHz": 41.5, "highest_NQR_line_MHz": 20.9}, "F1": {"Vzz_1e21_V_per_m2": 20.6, "asymmetry": 0.02}, "F2": {"Vzz_1e21_V_per_m2": 23.2, "asymmetry": 0.01}, "F3": {"Vzz_1e21_V_per_m2": 17.1, "asymmetry": 0.22}, "F4": {"Vzz_1e21_V_per_m2": 17.1, "asymmetry": 0.22}}}, "structure": {"cell": {"a": 9.32, "b": 9.634, "c": 11.426}, "sites": [["Rb", "4a", 0, 0, 0.25], ["Ir", "8j", 0.1369, 0.3428, 0], ["F", "4d", 0.5, 0, 0], ["F", "8j", 0.237, 0.6941, 0], ["F", "16k", 0.0292, 0.2535, 0.1165], ["F", "16k", 0.2459, 0.4309, 0.1165]], "relaxed_in": "r²SCAN", "starting_structure": "a calculated one from the Alexandria database"}, "ground_state": {"method": "r²SCAN", "program": "dft", "energy_above_hull_meV_per_atom": 17, "magnetic_order": "antiferromagnetic", "kind_of_order_is_decided_in_this_method": false}, "notes_on_the_results": {"notes": ["By Löwdin's projections in the DFT code, Ir's d orbitals hold 6.41 electrons, and dxy + dx²−y² − (dxz + dyz)/2 − dz² is −0.26, with z along the axis of Vzz. These counts move charge from anions to cations, so they compare only between sites with like neighbours, and to about 0.03 electron. A positive imbalance makes Vzz more positive, but uneven p orbitals, which aren't counted, often outweigh it.", "The gradient at Ir is less sure than the known error says.", "Where the asymmetry is near 1, Vzz's sign and axis say little.", "The remaining notes are on the crystal's structure and ground state.", "The magnetic order is undecided, since the lowest states are too close to rank with confidence.", "The gap depends on the order: in r²SCAN and on the same k-points, another state, with a net moment of 4.0 μB per formula unit, has a gap that is 0.14 eV narrower.", "Without a U, the gap in r²SCAN of a compound with moments on an open d shell can be several times too narrow.", "By the formula's charges, its Ir has four 5d electrons, and in an octahedron spin–orbit coupling usually leaves such an ion with no moment (J = 0). So the real crystal may well have no moments on Ir, and no order of them. In our tests K₂OsBr₆ and Ba₂YIrO₆ kept their moments even with the coupling, though both are really non-magnetic (Warzanowski et al., doi:10.1103/PhysRevB.108.125120, 2023; and Hammerath et al., arXiv:1707.06027, 2017)."]}, "run_times": {"this_property": ["r²SCAN single point with electric field gradients (28 atoms, 72 k-points, spin-polarised): 76 s on 4 vCPUs (Intel Xeon).", "r²SCAN single point (28 atoms, 72 k-points, spin-polarised): 58 s on 16 vCPUs (Intel Xeon).", "Together these used 21 vCPU-minutes."]}}